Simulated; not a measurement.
{"formula": "CaMg5Sb4", "space_group": "P-3m1", "property": "quasiparticle band gap", "method": {"name": "G₀W₀ from r²SCAN, without phonons or spin–orbit coupling, but for the values that name the coupling", "program": "dft", "known_error": "In our tests on 16 semiconductors with heavy atoms, none an oxide, G₀W₀ from r²SCAN missed the measured band gap by 0.2 eV on average without spin–orbit coupling, and by 0.13 with it."}, "notes": ["For the gap with spin–orbit coupling, each band edge is moved as the coupling moves it in r²SCAN.", "The DFT code gives the quasiparticle levels, and our own scripts extrapolate them in plane waves and k-points and interpolate them onto a denser mesh of k-points.", "Coordinates of k are in the reciprocal axes of the conventional cell."], "structure": {"cell": {"a": 4.599, "c": 14.75}, "sites": [["Ca", "1a", 0, 0, 0], ["Mg", "1b", 0, 0, 0.5], ["Mg", "2d", "1/3", "2/3", 0.1907], ["Mg", "2d", "1/3", "2/3", 0.6769], ["Sb", "2d", "1/3", "2/3", 0.3889], ["Sb", "2d", "1/3", "2/3", 0.874]], "relaxed_in": "r²SCAN+rVV10", "starting_structure": "a calculated one, made by putting other elements into a structure from the Materials Project or the Crystallography Open Database and relaxing it with the learned potential PET-OMat"}, "values": {"band_gap_eV": 1.17, "gap_type": "indirect", "valence_top_at": "Γ", "conduction_bottom_at": "near k = (0, 0.46, 0.29)", "least_direct_gap_eV": 2.21, "least_direct_gap_at": "near k = (0, 0.46, 0.29)", "numerical_error_eV": 0.07, "quasiparticle_weight_at_valence_top": 0.77, "quasiparticle_weight_at_conduction_bottom": 0.78, "gap_between_the_same_states_in_r²SCAN_eV": 0.78, "gap_between_the_same_states_with_bare_exchange_eV": 4.9, "band_gap_with_spin_orbit_eV": 1.04, "least_direct_gap_with_spin_orbit_eV": 2.16}, "ground_state": {"method": "r²SCAN+rVV10", "program": "dft", "energy_above_hull_meV_per_atom": 5, "band_gap_eV": 0.75, "band_gap_with_spin_orbit_eV": 0.61, "magnetic_order": "none"}, "notes_on_the_results": {"notes": ["G₀W₀ starts from r²SCAN without rVV10, whose gap on this structure is 0.77 eV.", "On 54 k-points, with the screening and the empty bands cut off at 100 eV, G₀W₀'s gap is an unconverged 1.05 eV. Extrapolating the mesh, from 32 and 54 points, changes that by +0.04 eV. Extrapolating the basis, by runs with harder PAW files and cutoffs of up to 260 eV on a coarser mesh, and by a remainder that is fitted to higher cutoffs in small cells, changes it by +0.08 eV. An edge lies between the mesh's points, where the correction is interpolated. The numerical error is about ±0.07 eV, mostly from the basis."]}, "run_times": {"this_property": ["G₀W₀@r²SCAN quasiparticle energies with their ground state, 3 runs (10 atoms): from 25 s (32 k-points, 674 bands, 100 eV screening cutoff) to 47 s (54 k-points, 674 bands, 100 eV screening cutoff) on 16 vCPUs (Intel Xeon), summing to 1.9 min.", "G₀W₀@r²SCAN quasiparticle energies with their ground state, 3 runs (10 atoms, 4 k-points): from 16 s (674 bands, 100 eV screening cutoff) to 58 s (1,373 bands, 165 eV screening cutoff) on 4 vCPUs (Intel Xeon), summing to 1.8 min.", "r²SCAN+rVV10 single point with band energies, 2 runs (10 atoms, 144 k-points): 10 s (bands at 3 k-points) and 15 s (bands at 10 k-points) on 4 vCPUs (Intel Xeon).", "r²SCAN single point, 2 runs (10 atoms): 8 s (50 k-points) and 13 s (192 k-points) on 4 vCPUs (AMD EPYC).", "r²SCAN single point with band energies (10 atoms, 144 k-points, bands at 69 k-points): 10 s on 16 vCPUs (AMD EPYC).", "r²SCAN single point with band energies, 3 runs (10 atoms, 144 k-points): from 10 s (bands at 13 k-points) to 13 s (bands at 30 k-points) on 4 vCPUs (AMD EPYC), summing to 34 s.", "r²SCAN+SOC single point with band energies (10 atoms, 72 k-points, with a search for the band edges over many further k-points): 12 s on 16 vCPUs (Intel Xeon).", "r²SCAN single point with band energies (10 atoms, 144 k-points, bands at 3 k-points): 11 s on 4 vCPUs (Intel Xeon).", "Together these used 50 vCPU-minutes."]}}